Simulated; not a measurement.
{"title": "NH₃(g) → NH₂* + H*, at two bonded surface atoms (bare Ga and bare N) on GaN(10-10), with one Si atom in the nearest like top site that isn't bonded to the site", "sort": "dissociative adsorption", "process": "epitaxy on GaN from the vapour, or its doping, pretreatment or contamination", "equation": "NH₃(g) → NH₂* + H*", "surface": "GaN(10-10), with one Si atom in the nearest like top site that isn't bonded to the site: the unreconstructed m-plane. It is clean. The site is two bonded surface atoms (Ga and N), which are bare. In the equation, * marks a group on the surface.", "molecules": ["ammonia"], "series": [{"series": "dissociative adsorption, as a guest atom changes (reaction: NH₃(g) → NH₂* + H*; crystal: GaN; face: (10-10); cover of the other sites: none; at two bonded surface atoms (bare Ga and bare N))", "what_changes": "a guest atom", "here": "with one Si atom in the nearest like top site that isn't bonded to the site"}, {"series": "dissociative adsorption, as the reaction changes (crystal: GaN; face: (10-10); cover of the other sites: none; a guest atom: with one Si atom in the nearest like top site that isn't bonded to the site; at two bonded surface atoms (bare Ga and bare N))", "what_changes": "the reaction", "here": "NH₃(g) → NH₂* + H*"}], "method": {"slab": "The slab has 6 atomic layers, and was built at the bulk's r²SCAN+rVV10 lattice constants. Its lowest two layers are held, as is the underside's ending of H. The top's reconstruction and cover were chosen, and weren't tested against others. For this record DFT relaxed all but the 48 held atoms of the slab's 112 (Ga₄₇SiN₄₈H₁₆), in a periodic cell of 12.71 by 10.35 Å at 90° (1.32 nm²) that is 22.5 Å high.", "dft": "Plane-wave PAW DFT in our DFT code, with a cutoff of 510 eV (around which the plane waves fade out), a 2×2 mesh of k-points shifted from Γ by 0.5 and 0.5 of a step, Gaussian smearing of 0.02 eV and a dipole correction. Each gas is one molecule in a box, at the same cutoff. Structures were converged on r²SCAN+rVV10's own forces, to 0.03 eV/Å unless a doubt says otherwise, by our optimiser, in which a learned potential only chooses the next point. Each energy is then a single point with a search for lower electronic states, magnetic ones included. The values in HSE06-D3(BJ), rev-vdW-DF2 and RPBE are such single points on r²SCAN+rVV10's structures, and not those methods' own minima or saddles. RPBE has no dispersion term, so can put a state that dispersion binds, as it does a large adsorbed molecule, far too high.", "search": "Paths were searched with the potential PET-MAD (PET-MAD-S 1.6, learned from r²SCAN without spin), with D3(BJ) added. From 2 choices of reacting atoms it relaxed 99 poses with the bonds half made, tried to climb from 11 of them to saddles, and drove the bonds from 10 other starts, and found 14 paths, repeats included. The choices were of these sorts: NH₂ goes to the Ga atom and H to the N atom; NH₂ goes to the N atom and H to the Ga atom. 2 of the lowest paths were then tried in DFT. The record gives one that runs downhill from the gas if there is one, and otherwise the lowest, preferring those without side reactions. Each saddle has a negative curvature in DFT, and was followed down on both sides. A lower path, or another reaction altogether, may exist. Any barrier between the gas and the path's start wasn't searched for in DFT.", "zero_point_terms": "They are harmonic, from the vibrations of 10 atoms at and around the reacting bonds, with all the others held. Each is for r²SCAN+rVV10's own states, and needn't suit a method whose value is between others. ", "warnings": "The optimiser's points go through the program's interface for dynamics, which can warn of a trajectory's energy whenever the search jumps to an unrelated structure. A real change of electronic state at a given structure shows against its single point, and is then listed as a doubt."}, "known_errors": ["This sort of step missed our check against measurements. Against 3 measured activation energies of hydrides' and HCl's sticking on Si(001) and Ge(001), with zero-point terms added and the lowest of our mechanisms for each, r²SCAN+rVV10 was off by 0.33 eV on average (98% of their mean size), and too low in each. On the same structures the error was 0.26 eV (77%) in HSE06-D3(BJ), 0.21 eV (62%) in rev-vdW-DF2, 0.19 eV (57%) in RPBE. An apparent activation energy of sticking is only a rough measure of the saddle's energy from the gas.", "In 94 random steps of this kind, a second search with two to four times the tries found a path more than 0.1 eV lower, or one with no barrier, in 6, where barriers averaged 1.0 eV. Six slower ones hadn't ended, and neither search can find a mechanism that wasn't among its routes.", "On our structures, mostly of non-metals, VASP's single points repeated 133 of r²SCAN+rVV10's barriers to 0.008 eV on average (1% of their mean size), and 159 reaction energies to 0.012 eV (1%). A finer k-mesh moved such values by under 0.01 eV on average (under 1%), and by 0.17 eV at most.", "Energies are electronic ones, extrapolated to no smearing, with no zero-point, thermal or entropy terms and no spin–orbit coupling. They hold for this slab and coverage, and the slab's size wasn't varied for this case."], "doubts": ["Some of these results are doubtful; see the notes after them."], "reacting_bonds": {"site_and_mechanism": "NH₂ goes to the Ga atom and H to the N atom", "bonds_to_form": ["N113–Ga2", "H114–N6"], "bonds_to_break": ["N113–H114"]}, "outcome": "One saddle was found on the path.", "values": [{"quantity": "barrier", "definition": "The energy of the saddle less that of the adsorbed complex. The path itself starts 0.18 eV above the latter, and no barrier between those two was calculated.", "eV": {"r²SCAN+rVV10": 1.1, "HSE06-D3(BJ)": 1.1, "rev-vdW-DF2": 1.15, "RPBE": 1.05}, "agreement": "The slab's 3 methods with dispersion span 0.05 eV, or 5% of r²SCAN+rVV10's value.", "zero_point_term_to_add_eV": {"r²SCAN+rVV10": -0.14}}, {"quantity": "saddle's energy from the gas", "definition": "The energy of the saddle less that of the reactants apart. It's negative where the saddle lies below the gas's level.", "eV": {"r²SCAN+rVV10": -0.87, "HSE06-D3(BJ)": -0.86, "rev-vdW-DF2": -0.73, "RPBE": -0.28}, "agreement": "The slab's 3 methods with dispersion agree on the sign, and span 0.14 eV, or 16% of r²SCAN+rVV10's value. RPBE, without dispersion, has the same sign as r²SCAN+rVV10.", "zero_point_term_to_add_eV": {"r²SCAN+rVV10": -0.02}}, {"quantity": "reverse barrier", "definition": "The energy of the saddle less that of the path's end.", "eV": {"r²SCAN+rVV10": 1.24, "HSE06-D3(BJ)": 1.27, "rev-vdW-DF2": 1.18, "RPBE": 1.22}, "agreement": "The slab's 3 methods with dispersion span 0.09 eV, or 7% of r²SCAN+rVV10's value.", "zero_point_term_to_add_eV": {"r²SCAN+rVV10": -0.1}}, {"quantity": "adsorption energy", "definition": "The energy of the adsorbed complex less that of the reactants apart. It's negative where the gas binds, before it reacts. Only places near the reacting sites were searched.", "eV": {"r²SCAN+rVV10": -1.97, "HSE06-D3(BJ)": -1.97, "rev-vdW-DF2": -1.88, "RPBE": -1.33}, "agreement": "The slab's 3 methods with dispersion agree on the sign, and span 0.09 eV, or 5% of r²SCAN+rVV10's value. RPBE, without dispersion, has the same sign as r²SCAN+rVV10.", "zero_point_term_to_add_eV": {"r²SCAN+rVV10": 0.11}}, {"quantity": "reaction energy", "definition": "The energy of the path's end less that of the reactants apart. It's negative where the step releases energy. The product is the minimum in which this path ends, and may not be the lowest.", "eV": {"r²SCAN+rVV10": -2.11, "HSE06-D3(BJ)": -2.13, "rev-vdW-DF2": -1.91, "RPBE": -1.5}, "agreement": "The slab's 3 methods with dispersion agree on the sign, and span 0.22 eV, or 10% of r²SCAN+rVV10's value. RPBE, without dispersion, has the same sign as r²SCAN+rVV10.", "zero_point_term_to_add_eV": {"r²SCAN+rVV10": 0.08}}], "rate_constants": {"about": "log₁₀ of rates in s⁻¹ over one saddle at one site, by harmonic transition-state theory. Each takes its method's energies, and r²SCAN+rVV10's quantum vibrations of the atoms that the zero-point terms cover, with those under 50 cm⁻¹ raised to that. The spread is that of the methods with dispersion. It isn't the whole error, since tunnelling, other paths, anharmonic motion and the other atoms' entropy are left out. None is given where a barrier is too low for the theory, or from a molecule that the method binds by under 3kT. They haven't been checked against measurements, and aren't rates of growth or etching.", "tables": [{"of": "From the adsorbed complex over the saddle. The molecule can desorb instead, so this doesn't rank gases by how readily they react. ", "rates": [{"celsius": 700, "log10_per_second": {"r²SCAN+rVV10": 8.2, "HSE06-D3(BJ)": 8.2, "rev-vdW-DF2": 7.9, "RPBE": 8.5}, "spread_in_decades": 0.3}, {"celsius": 900, "log10_per_second": {"r²SCAN+rVV10": 9.1, "HSE06-D3(BJ)": 9.1, "rev-vdW-DF2": 8.9, "RPBE": 9.3}, "spread_in_decades": 0.2}, {"celsius": 1100, "log10_per_second": {"r²SCAN+rVV10": 9.8, "HSE06-D3(BJ)": 9.8, "rev-vdW-DF2": 9.6, "RPBE": 10.0}, "spread_in_decades": 0.2}]}, {"of": "Backwards from the path's end over the saddle.", "rates": [{"celsius": 700, "log10_per_second": {"r²SCAN+rVV10": 6.8, "HSE06-D3(BJ)": 6.7, "rev-vdW-DF2": 7.1, "RPBE": 6.9}, "spread_in_decades": 0.4}, {"celsius": 900, "log10_per_second": {"r²SCAN+rVV10": 7.8, "HSE06-D3(BJ)": 7.7, "rev-vdW-DF2": 8.1, "RPBE": 7.9}, "spread_in_decades": 0.4}, {"celsius": 1100, "log10_per_second": {"r²SCAN+rVV10": 8.6, "HSE06-D3(BJ)": 8.5, "rev-vdW-DF2": 8.8, "RPBE": 8.7}, "spread_in_decades": 0.3}]}]}, "states": {"about": "All of these are r²SCAN+rVV10's, unless a key names another method. An atom's number is its place in the cell, and a bonded neighbour is any atom within about 1.3 times the sum of the covalent radii, which at a saddle can be a mere contact. Energies count from the surface before the step, with any arriving gas far away. An imaginary wavenumber is from DFT's curvature along a direction that the optimiser's model gave, so its size is a lower limit. Stiff vibrations are the harmonic ones above 1300 cm⁻¹, of the atoms around the reacting bonds alone. Atoms' moments are Hirshfeld's. A slab's gap and edges are those of the whole thin slab at its k-points, surface states and underside included, so they aren't the material's own. Those points omit Γ, so they can overstate even the slab's gap, and serve only to compare states. Where a molecule has no bound empty level, its LUMO is a state of its box. The dipole is the whole cell's, and is positive where its positive end is on top.", "in_order": [{"state": "the surface before the step", "is": "a minimum", "bonded_neighbours_Å": {"Ga2": "N6 1.81, N23 1.91, N22 1.93", "N6": "Ga2 1.81, Ga26 1.88, Ga27 1.89"}, "bader_charges_e": {"Ga2": 1.55, "N6": -1.59}, "moments_muB": {"cell": 1.0, "Si1": 0.58}, "gap_eV": {"r²SCAN+rVV10": 1.33, "HSE06-D3(BJ)": 1.95}, "band_edges_from_the_vacuum_eV": {"r²SCAN+rVV10": {"highest_filled": -4.73, "lowest_empty": -3.4}, "HSE06-D3(BJ)": {"highest_filled": -4.95, "lowest_empty": -3.0}}, "dipole_e_Å": 0.07}, {"state": "the arriving gas", "is": "a molecule of NH₃", "lengths_Å": {"N113–H114": 1.01}, "stiff_vibrations_per_cm": [1670, 1671, 3473, 3592, 3595], "bonded_neighbours_Å": {"N113": "H114 1.01, H115 1.01, H116 1.01", "H114": "N113 1.01"}, "bader_charges_e": {"N113": -1.05, "H114": 0.35}, "homo_lumo_gap_eV": {"r²SCAN+rVV10": 6.23, "HSE06-D3(BJ)": 6.76}}, {"state": "the adsorbed complex", "is": "a minimum off the path, the lowest that was found with the gas whole, which may lie at another site", "energy_eV": -1.97, "lengths_Å": {"N113–H114": 1.03, "N113–Si1": 1.88, "H115–N13": 1.83}, "stiff_vibrations_per_cm": [1371, 1582, 1646, 2659, 3304, 3511], "bonded_neighbours_Å": {"Si1": "N5 1.67, N22 1.74, N21 1.77, N113 1.88", "N13": "Ga9 1.82, Ga17 1.91, Ga18 1.92", "N113": "H116 1.02, H114 1.03, H115 1.07, Si1 1.88", "H114": "N113 1.03", "H115": "N113 1.07"}, "bader_charges_e": {"Si1": 3.15, "N13": -1.61, "N113": -1.38, "H114": 0.42, "H115": 0.5, "sum over the atoms from the gas": -0.05}, "moments_muB": {"cell": 1.0, "Ga2": 0.51}, "gap_eV": {"r²SCAN+rVV10": 1.03, "HSE06-D3(BJ)": 1.52}, "dipole_e_Å": 0.54, "other_bonds_since_the_reactants": "Si1–N113 formed"}, {"state": "the path's start", "is": "a minimum", "energy_eV": -1.79, "lengths_Å": {"N113–Ga2": 2.03, "H114–N6": 3.6, "N113–H114": 1.01}}, {"state": "the saddle", "is": "a saddle", "energy_eV": -0.87, "lengths_Å": {"N113–Ga2": 1.97, "H114–N6": 1.38, "N113–H114": 1.28}, "angles_deg": {"H114–N113–Ga2": 72, "N113–H114–N6": 138}, "imaginary_wavenumber_per_cm": 1406, "stiff_vibrations_per_cm": [1506, 1521, 1724, 3486, 3585], "bonded_neighbours_Å": {"Ga2": "N23 1.93, N6 1.94, N22 1.95, N113 1.97, H114 1.99", "N6": "Ga26 1.88, Ga27 1.88, Ga2 1.94", "N113": "H115 1.01, H116 1.01, H114 1.28, Ga2 1.97", "H114": "N113 1.28, Ga2 1.99"}, "bader_charges_e": {"Ga2": 1.68, "N6": -1.64, "N113": -1.25, "H114": 0.5, "sum over the atoms from the gas": 0.02}, "moments_muB": {"cell": 1.0, "Si1": 0.57}, "gap_eV": {"r²SCAN+rVV10": 1.38, "HSE06-D3(BJ)": 1.99}, "dipole_e_Å": 0.38}, {"state": "the path's end", "is": "a minimum", "energy_eV": -2.11, "lengths_Å": {"N113–Ga2": 1.85, "H114–N6": 1.02, "N113–H114": 2.94}, "stiff_vibrations_per_cm": [1566, 3448, 3486, 3577], "bonded_neighbours_Å": {"Ga2": "N113 1.85, N6 1.96, N23 1.97, N22 2.02", "N6": "H114 1.02, Ga26 1.93, Ga27 1.94, Ga2 1.96", "N113": "H116 1.01, H115 1.02, Ga2 1.85", "H114": "N6 1.02"}, "bader_charges_e": {"Ga2": 1.7, "N6": -1.48, "N113": -1.29, "H114": 0.36, "sum over the atoms from the gas": -0.2}, "moments_muB": {"cell": 1.0, "Si1": 0.58}, "gap_eV": {"r²SCAN+rVV10": 1.32, "HSE06-D3(BJ)": 1.94}, "dipole_e_Å": 0.13}]}, "structures": {"about": "Positions in Å of the reacting groups and the atoms that hold them, with the vacuum along +z. The slab is periodic in its plane, so two bonded atoms may be printed a cell apart. The minima and saddles are r²SCAN+rVV10's.", "the path's start": "Ga2 4.73 2.66 13.86; N6 4.75 4.50 13.91; N22 3.07 1.95 13.01; N23 6.32 1.91 13.01; Ga26 3.20 5.07 13.05; Ga27 6.33 5.11 13.09; N113 4.59 1.63 15.60; H114 5.28 1.87 16.31; H115 4.70 0.63 15.31; H116 3.66 1.76 16.00", "the saddle": "Ga2 4.73 2.57 13.82; N6 4.76 4.51 13.88; N22 3.06 1.94 13.01; N23 6.33 1.90 13.00; Ga26 3.18 5.09 13.03; Ga27 6.34 5.12 13.08; N113 4.69 2.88 15.76; H114 4.72 4.02 15.18; H115 5.49 2.62 16.33; H116 3.84 2.64 16.26", "the path's end": "Ga2 4.75 2.52 14.00; N6 4.76 4.48 13.86; N22 3.08 1.97 13.02; N23 6.32 1.92 12.97; Ga26 3.14 5.08 13.00; Ga27 6.39 5.12 13.02; N113 5.05 2.02 15.75; H114 4.76 4.80 14.83; H115 4.97 1.01 15.86; H116 4.44 2.44 16.45"}, "notes_on_the_results": {"doubts": ["In the adsorbed complex the molecule is bonded to Si1, outside the named site. So a value that counts from or to that complex isn't this site's own."]}, "run_times": ["relaxations with the learned potential PET-MAD and D3(BJ) (112 atoms): 38 s on 8 vCPUs (AMD EPYC).", "search for the step's paths with the learned potential PET-MAD and D3(BJ) (116 atoms): 2,807 s on 16 vCPUs (AMD EPYC).", "r²SCAN+rVV10 relaxation in our DFT code, with the learned potential PET-MAD choosing the steps, 2 runs (112 to 116 atoms): 1,006 to 1,492 s each on 16 vCPUs (Intel Xeon).", "r²SCAN+rVV10 single point in our DFT code, with a search for lower electronic states, 5 runs (112 to 116 atoms): 201 to 525 s each on 16 vCPUs (AMD EPYC, AMD EPYC 9755, Intel Xeon).", "r²SCAN+rVV10 relaxation of a molecule in our DFT code, with the learned potential PET-MAD choosing the steps (4 atoms): 12 s on 8 vCPUs (AMD EPYC).", "r²SCAN+rVV10 single point of a molecule in our DFT code, with a search for lower electronic states (4 atoms): 13 s on 8 vCPUs (AMD EPYC).", "r²SCAN+rVV10 search for saddles and their ends in our DFT code, with the learned potential PET-MAD choosing the steps (116 atoms): 5,340 s on 16 vCPUs (Intel Xeon).", "rev-vdW-DF2 single point of a molecule in our DFT code, with a search for lower electronic states (4 atoms): 10 s on 8 vCPUs (AMD EPYC).", "RPBE single point of a molecule in our DFT code, with a search for lower electronic states (4 atoms): 6 s on 8 vCPUs (AMD EPYC).", "HSE06-D3(BJ) single point of a molecule in our DFT code, with a search for lower electronic states (4 atoms): 11 s on 8 vCPUs (AMD EPYC).", "rev-vdW-DF2 single point in our DFT code, with a search for lower electronic states (112 atoms): 117 s on 16 vCPUs (AMD EPYC).", "RPBE single point in our DFT code, with a search for lower electronic states (112 atoms): 240 s on 16 vCPUs (Intel Xeon).", "HSE06-D3(BJ) single point in our DFT code, with a search for lower electronic states (112 atoms): 23 s on one H100.", "rev-vdW-DF2 single points on 3 structures in our DFT code, with a search for lower electronic states (116 atoms): 655 s on 16 vCPUs (AMD EPYC).", "RPBE single points on 3 structures in our DFT code, with a search for lower electronic states (116 atoms): 537 s on 16 vCPUs (Intel Xeon 6975P-C).", "HSE06-D3(BJ) single points on 3 structures in our DFT code, with a search for lower electronic states (116 atoms): 71 s on one H100.", "r²SCAN+rVV10 force constants by finite differences in our DFT code, 4 runs (112 to 116 atoms): 986 to 5,222 s each on 16 vCPUs (AMD EPYC, Intel Xeon).", "r²SCAN+rVV10 force constants by finite differences in our DFT code (4 atoms): 40 s on 8 vCPUs (AMD EPYC)."]}